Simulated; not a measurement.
{"formula": "Ba2B5O9Cl", "space_group": "Pnn2", "property": "band gap", "method": {"name": "HSE06, without phonons or spin–orbit coupling, but for the values that name the coupling", "program": "dft"}, "notes": ["Coordinates of k are in the reciprocal axes of the conventional cell."], "values": {"band_gap_eV": 6.97, "gap_type": "indirect, but nearly direct", "valence_top_at": "zone-boundary point k = (0, 0.5, 0)", "conduction_bottom_at": "Γ", "least_direct_gap_eV": 6.99, "least_direct_gap_at": "Γ", "band_gap_with_spin_orbit_eV": 6.97}, "measured": ["Measured: optical gap 6.56 eV (powder, 300 K, UV-vis-NIR diffuse reflectance)."], "structure": {"cell": {"a": 11.67, "b": 11.603, "c": 6.686}, "sites": [["Ba", "4c", 0.0198, 0.2307, 0], ["Ba", "4c", 0.2445, 0.5436, 0.1541], ["B", "4c", 0.0436, 0.7264, 0.4682], ["B", "4c", 0.1807, 0.2986, 0.5033], ["B", "4c", 0.2134, 0.7149, 0.6836], ["B", "4c", 0.2289, 0.8136, 0.349], ["B", "4c", 0.249, 0.9894, 0.1342], ["O", "4c", 0.0685, 0.2732, 0.4126], ["O", "4c", 0.0859, 0.7074, 0.6547], ["O", "4c", 0.1205, 0.7488, 0.314], ["O", "4c", 0.1826, 0.2667, 0.7165], ["O", "4c", 0.2029, 0.4245, 0.4849], ["O", "4c", 0.2092, 0.9378, 0.3045], ["O", "4c", 0.2308, 0.7314, 0.8964], ["O", "4c", 0.2327, 0.1052, 0.1015], ["O", "4c", 0.2389, 0.3074, 0.06], ["Cl", "2a", 0, 0, 0.77], ["Cl", "2b", 0, 0.5, 0.0053]], "relaxed_in": "r²SCAN", "starting_structure": "a measured one from the Crystallography Open Database"}, "ground_state": {"method": "r²SCAN", "program": "dft", "energy_above_hull_meV_per_atom": 0, "band_gap_eV": 5.86, "magnetic_order": "none"}, "notes_on_the_results": {"notes": ["At their nearest, the two edges' k-points lie 0.27 Å⁻¹ apart.", "Spin–orbit coupling doesn't change the gap in r²SCAN on this structure, and so is taken not to change HSE06's."], "on_the_method": {"known_error": "In our tests on 19 crystals other than halides to which it gave over 6 eV, HSE06 missed the measured gap, mostly an edge of absorption, by 0.65 eV on average, and was usually too narrow."}}, "run_times": {"this_property": ["HSE06 single point with band energies (68 atoms, 12 k-points, bands at 7 k-points): 76 s on 32 vCPUs (AMD EPYC).", "r²SCAN+SOC single point with band energies (68 atoms, 12 k-points, with a search for the band edges over many further k-points): 7.8 min on 16 vCPUs (AMD EPYC).", "Together these used 2.8 vCPU-hours.", "Of these, the runs added for a study of the band edges with spin–orbit coupling (methods run: r²SCAN+SOC) used 2.1 vCPU-hours.", "A calculation may also rest on runs that weren't added for it."]}}